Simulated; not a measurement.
{"formula": "YFeGe", "space_group": "I4/mmm", "property": "plasma frequency and Fermi velocity", "method": {"name": "r²SCAN", "program": "The DFT code and BoltzTraP2 26.3.1", "known_error": "In our tests on 28 metals, its plasma frequencies missed the measured ones by 13% in the median and were mostly too high, most of all in the magnets Fe and FeSn, at 1.7 and 2.6 times the measured."}, "notes": ["BoltzTraP2 interpolated the bands from 161 irreducible k-points. The sums over the Fermi surface are at 300 K, without spin–orbit coupling. The plasma frequency is Drude's, unscreened. All electrons are taken to have one mean free path λ, which isn't calculated. Correlations that make electrons heavier are left out.", "These are the figures of the magnetic order that is given, and can change much with that order.", "The remaining notes are on the crystal's structure and ground state.", "r²SCAN puts the magnetic metals Cr, Fe and Co too low in energy beside many of their compounds, so one that has been made can seem unstable, most of all where that element is among its competing phases.", "r²SCAN can give a metal moments that are too large, or that the real one lacks, and can choose the wrong order."], "values": {"plasma_frequency_eV": 2.88, "rms_fermi_velocity_1e5_m_per_s": 3.31, "resistivity_times_mean_free_path_1e-16_ohm_m2": 22.2, "lowest_plasma_frequency_eV": 2.47, "highest_plasma_frequency_eV": 3.06, "resistivity_times_mean_free_path_along_best_axis_1e-16_ohm_m2": 19.7, "resistivity_times_mean_free_path_along_worst_axis_1e-16_ohm_m2": 29.7, "spin_polarisation_of_current_percent": -21}, "structure": {"cell": {"a": 3.951, "c": 14.582}, "sites": [["Y", "4e", 0, 0, 0.1675], ["Fe", "4c", 0, 0.5, 0], ["Ge", "4e", 0, 0, 0.3889]], "relaxed_in": "r²SCAN", "starting_structure": "a calculated one from the Alexandria database"}, "ground_state": {"method": "r²SCAN", "program": "dft", "energy_above_hull_meV_per_atom": 125, "magnetic_order": "ferromagnetic"}, "notes_on_the_results": {"notes": ["The plasma frequency is 3.06 eV in the ab plane and 2.47 along c, with a root mean square of 2.88.", "The resistivity times λ is 19.7 × 10⁻¹⁶ Ω m² in the ab plane and 29.7 along c, with a harmonic mean of 22.2.", "The mean plasma frequency is 1.81 eV for the majority spin and 2.23 eV for the minority spin, which add in squares. In these sums the two spins have 0.11 and 0.44 states per eV and atom, with root-mean-square velocities of 4.67 and 2.87 × 10⁵ m/s. With one relaxation time, the current's spin polarisation is 21%, in favour of the minority spin.", "The remaining notes are on the crystal's structure and ground state.", "Another structure of this formula, one built by analogy with a form of ScFeGe, in space group P-62m, lies 18 meV per atom below the crystal."]}, "run_times": {"this_property": ["r²SCAN single point with band energies, 3 runs (6 atoms, 800 k-points, spin-polarised): from 11 s (bands at 161 k-points) to 17 s (bands at 87 k-points) on 16 vCPUs, summing to 42 s.", "BoltzTraP2, band interpolation and Boltzmann transport, 2 runs (6 atoms, 9 bands): 6 s (87 irreducible k-points) and 6 s (161 irreducible k-points) on 4 vCPUs (AMD EPYC).", "Together these used 12 vCPU-minutes."]}}